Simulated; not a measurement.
{"formula": "CaPd3Sn", "space_group": "Cmcm", "property": "electric field gradients and quadrupole couplings", "method": {"name": "r²SCAN", "program": "our DFT code", "known_error": "In our tests on 74 crystals, 83 quadrupole couplings of various elements lay typically 10% from the measured ones, and within 25% four times in five, though small ones can be far off."}, "notes": ["The gradients are for atoms at rest. Vzz is the tensor's principal value of largest size. A coupling is the size of eQVzz/h, for the isotope's tabulated quadrupole moment Q (Stone, IAEA, INDC(NDS)-0833, 2021). A site's number counts its element's sites in the structure's order.", "Spin–orbit coupling is left out, which can move the gradients at and beside Sn. In our tests it moved some heavy elements' by next to nothing, and Bi's in Bi₂Se₃ by over half."], "caution": "Some of these results are doubtful; see the notes after them.", "values": {"sites": {"Ca": {"Vzz_1e21_V_per_m2": 1.84, "asymmetry": 0.46, "Vzz_axis": "along b", "isotope": "43Ca", "quadrupole_coupling_size_MHz": 1.82, "highest_NQR_line_MHz": 0.381}, "Pd1": {"Vzz_1e21_V_per_m2": -8.65, "asymmetry": 0.81, "isotope": "105Pd", "quadrupole_coupling_size_MHz": 138, "highest_NQR_line_MHz": 37.7}, "Pd2": {"Vzz_1e21_V_per_m2": -5.67, "asymmetry": 0.06, "isotope": "105Pd", "quadrupole_coupling_size_MHz": 90.5, "highest_NQR_line_MHz": 27.1}, "Sn": {"Vzz_1e21_V_per_m2": -15.0, "asymmetry": 0.47}}}, "structure": {"cell": {"a": 5.789, "b": 13.031, "c": 5.162}, "sites": [["Ca", "4c", 0, 0.4129, 0.25], ["Pd", "4a", 0, 0, 0], ["Pd", "8g", 0.238, 0.1572, 0.25], ["Sn", "4c", 0, 0.8174, 0.25]], "relaxed_in": "r²SCAN", "starting_structure": "a calculated one from the Alexandria database"}, "ground_state": {"method": "r²SCAN", "program": "our DFT code", "energy_above_hull_meV_per_atom": 96, "magnetic_order": "none"}, "notes_on_the_results": {"notes": ["The gradient at Pd1 and Pd2 is what is left of large parts that cancel. In our repeats of gradients over 0.3 × 10²¹ V/m² that passed our other checks, our DFT code's and VASP's sizes differed by over a quarter at 3 of 36 sites of Pd and 12 of 55 of Pt.", "At Pd1, Pd2 and Sn, a coarser mesh of k-points may change the gradient by up to a quarter, or by 0.04 × 10²¹ V/m² where it is small.", "Where the asymmetry is near 1, Vzz's sign and axis say little."]}, "run_times": {"this_property": ["Our DFT code, r²SCAN single point with electric field gradients, 2 runs (10 atoms): 10 s (960 k-points) and 52 s (2,048 k-points) on 16 vCPUs."]}}